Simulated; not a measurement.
{"formula": "Sr2ZnSbP", "space_group": "P2_1/m", "property": "point defect", "of": {"defect": "O on P's site"}, "method": {"name": "HSE06 supercell at one k-point, with the atoms held where r²SCAN+rVV10 left them after a search in PBEsol, and corrected for its size", "program": "VASP 6.6.1, with our DFT code for the band gap and the permittivities, and pydefect 0.10.1 for the correction"}, "notes": ["Charges from +1 to −1 were calculated, in a supercell of 50 atoms whose images lie 11.1 Å apart. There, at one mean-value k-point, away from Γ, VASP relaxed ten defect structures with PBEsol, and then, with r²SCAN+rVV10, the best at each charge that the defect held. A relaxation stops, often at its first step in the second functional, once it is predicted to gain under 4 meV more in the first or 8 meV in the second, and that gain is counted. One that runs out of steps may have up to 50 meV left. The size correction (after Kumagai and Oba) uses a static permittivity of 12.8 to 18.1 by axis.", "Only the nearest neighbours are listed, so longer bonds may be left out.", "The remaining notes are on the crystal's structure and ground state.", "Without spin–orbit coupling, a narrow gap in r²SCAN+rVV10 of a compound of Sb, Te, Hg or Tl can be too wide as well as too narrow."], "caution": "Some of these results are doubtful; see the notes after them.", "values": {"host_band_gap_eV": 0.99, "stable_charges": [1, 0, -1], "transition_levels": [{"charges": "+1/0", "above_valence_band_eV": 0.75, "below_conduction_band_eV": 0.25}, {"charges": "0/-1", "above_valence_band_eV": 0.9, "below_conduction_band_eV": 0.1}]}, "structure": {"cell": {"a": 7.528, "b": 4.423, "c": 9.309, "beta": 106.76}, "sites": [["Sr", "2e", 0.1894, 0.25, 0.3951], ["Sr", "2e", 0.2263, 0.25, 0.9698], ["Zn", "2e", 0.5143, 0.25, 0.7379], ["Sb", "2e", 0.6901, 0.25, 0.3018], ["P", "2e", 0.8259, 0.25, 0.8234]], "relaxed_in": "r²SCAN+rVV10", "starting_structure": "a calculated one from the Alexandria database"}, "ground_state": {"method": "r²SCAN+rVV10", "program": "our DFT code", "energy_above_hull_meV_per_atom": 9, "magnetic_order": "none"}, "notes_on_the_results": {"notes": ["VASP then ran HSE06 on three of the defect's structures and on the perfect cell, with the atoms held. Those are the states that were stable in r²SCAN or might become so, and the hybrid hasn't tested any other charge. The valence-band top is the perfect cell's highest level, moved by r²SCAN's step from its k-point to the true top, and the gap of 1.0 eV is HSE06's by our DFT code. These values leave out spin–orbit coupling, which narrows the ground state's gap by 0.03 eV.", "As the Fermi level rises through the gap, the defect's charge goes from +1 to 0, then −1. (+1/0) lies 0.75 eV above the valence-band top and 0.25 eV below the conduction-band bottom. (0/−1) lies 0.90 eV above the valence-band top and 0.10 eV below the conduction-band bottom.", "Counting from the valence-band top, the study from r²SCAN+rVV10's energies, in the same gap, has (+1/0) at 0.62 eV; (0/−1) at 0.84 eV.", "At a charge of +1, it has 1 Zn at 1.95 Å and 3 Sr at 2.53 to 2.57 Å, where P had 1 Zn at 2.25 Å and 5 Sr at 2.93 to 3.03 Å (of which 2 Sr are now 3.45 Å away), and lies 0.4 Å off the site. At a charge of 0, with one unpaired electron and 33% of the atoms' spin on one Zn, it has 1 Zn at 2.01 Å and 3 Sr at 2.49 Å, where P had 1 Zn at 2.25 Å and 5 Sr at 2.93 to 3.03 Å (of which 2 Sr are now 3.50 to 3.53 Å away), and lies 0.5 Å off the site. At a charge of −1, it has 1 Zn at 2.13 Å and 3 Sr at 2.39 to 2.44 Å, where P had 1 Zn at 2.25 Å and 5 Sr at 2.93 to 3.03 Å (of which 2 Sr are now 3.72 Å away), and lies 0.7 Å off the site, and one Zn atom has moved 0.8 Å towards the defect's site.", "The charge 0 is stable by only 0.08 eV, which is within this method's error, so it may not be stable at all. The level (0/−1) lies so near the conduction-band bottom that the charge −1 may not be stable."], "on_the_method": {"known_error": "Twenty donors' levels were 0.13 eV from measured ones on average, but the eight deeper than 0.1 eV were 0.3 off and the worst 1.2."}}, "run_times": {"this_property": ["Our DFT code, r²SCAN single point, 2 runs (10 atoms): 16 s (36 k-points) and 20 s (140 k-points) on 4 vCPUs (AMD EPYC).", "Our DFT code, r²SCAN single point with band energies (10 atoms, 72 k-points, bands at 134 k-points): 14 s on 16 vCPUs (AMD EPYC).", "Our DFT code, r²SCAN single point with band energies, 2 runs (10 atoms, 72 k-points): 12 s (bands at 16 k-points) and 14 s (bands at 15 k-points) on 4 vCPUs (AMD EPYC).", "Our DFT code, HSE06 single point with band energies (10 atoms, 48 k-points, bands at 1 k-point): 1.7 min on 16 vCPUs (Intel Xeon).", "Our DFT code, r²SCAN single point with band energies (10 atoms, 72 k-points, bands at 4 k-points): 16 s on 4 vCPUs (Intel Xeon).", "Our DFT code, r²SCAN DFPT Γ-point phonons, permittivity and Born charges with their ground state (10 atoms, 72 k-points, 216-point k-mesh for the density and further k-points of its own for the field's response): 2.6 min on 16 vCPUs (Intel Xeon).", "pydefect, finite-size charge corrections, 11 runs: 1 to 3 s each on 4 vCPUs, summing to 16 s.", "Its runs, timed or not, include those on the perfect crystal, and the semilocal search for the defect's structures."]}}